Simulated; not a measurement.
{"formula": "La3Mg2Al", "space_group": "P4/mmm", "property": "electric field gradients and quadrupole couplings", "method": {"name": "r²SCAN", "program": "dft", "known_error": "In our tests on 74 crystals, none a known magnet or with a U, 83 quadrupole couplings lay typically 10% from the measured ones, but small ones can be far off, and in four salts with nearly degenerate d orbitals Fe's Mössbauer splittings were mostly 1.6 to 3 times too large."}, "notes": ["The gradients are for atoms at rest. Vzz is the tensor's principal value of largest size. A coupling is the size of eQVzz/h, for the isotope's tabulated quadrupole moment Q (Stone, IAEA, INDC(NDS)-0833, 2021). A site's number counts its element's sites in the structure's order.", "The gradients are those of the magnetic state, whose order, uneven filling of the orbitals or slight distortion can give a site a gradient or an asymmetry that the structure's symmetry forbids. Where it makes a site's atoms differ, the largest is given. An NQR line leaves out the hyperfine field of that order, which would split it."], "caution": "Some of these results are doubtful; see the notes after them.", "values": {"sites": {"La1": {"Vzz_1e21_V_per_m2": -5.57, "asymmetry": 0.0, "isotope": "139La", "quadrupole_coupling_size_MHz": 27.7, "highest_NQR_line_MHz": 5.94}, "La2": {"Vzz_1e21_V_per_m2": -0.82, "asymmetry": 0.0, "isotope": "139La", "quadrupole_coupling_size_MHz": 4.07, "highest_NQR_line_MHz": 0.872}, "Mg": {"Vzz_1e21_V_per_m2": 0.33, "asymmetry": 0.0, "isotope": "25Mg", "quadrupole_coupling_size_MHz": 1.6, "highest_NQR_line_MHz": 0.479}, "Al": {"Vzz_1e21_V_per_m2": -1.48, "asymmetry": 0.0, "Vzz_axis": "along c", "isotope": "27Al", "quadrupole_coupling_size_MHz": 5.24, "highest_NQR_line_MHz": 1.57}}}, "structure": {"cell": {"a": 3.876, "c": 12.092}, "sites": [["La", "1a", 0, 0, 0], ["La", "2g", 0, 0, 0.3486], ["Mg", "2h", 0.5, 0.5, 0.1705], ["Al", "1d", 0.5, 0.5, 0.5]], "relaxed_in": "r²SCAN", "starting_structure": "a calculated one from the Alexandria database"}, "ground_state": {"method": "r²SCAN", "program": "dft", "energy_above_hull_meV_per_atom": 29, "magnetic_order": "antiferromagnetic", "kind_of_order_is_decided_in_this_method": false}, "notes_on_the_results": {"notes": ["By Löwdin's projections, Al's p orbital along the axis of Vzz holds 0.87 electrons, and the two across it 0.66 each on average. These counts move charge from anions to cations, so they compare only between sites with like neighbours, and to about 0.03 electron. In our tests such counts followed large changes of a gradient, but not always those of about 10%.", "At La1, La2 and Mg, a coarser mesh of k-points may change the gradient by up to a quarter, or by 0.04 × 10²¹ V/m² where it is small.", "The remaining notes are on the crystal's structure and ground state.", "The magnetic order is undecided, since the lowest states are too close to rank with confidence. DFT often gives a metal weak moments that the real one lacks, so this one's may not be real."]}, "run_times": {"this_property": ["r²SCAN single point with electric field gradients, 2 runs (12 atoms, spin-polarised): 34 s (242 k-points) and 52 s (512 k-points) on 16 vCPUs (AMD EPYC).", "r²SCAN single point (12 atoms, 242 k-points, spin-polarised): 54 s on 16 vCPUs (AMD EPYC).", "Together these used 37 vCPU-minutes."]}}